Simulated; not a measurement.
{"formula": "PbMn(SO4)2", "space_group": "P4_32_12", "property": "lattice thermal conductivity", "of": {"temperature_K": 600}, "method": {"name": "the phonons' Boltzmann equation with three-phonon, four-phonon and isotope scattering but none by spins, and wave-like tunnelling between branches, on forces from r²SCAN+U", "program": "The DFT code, phono3py 4.13 and FourPhonon 1.3, with our own scripts for the force constants", "known_error": "In our tests near 300 K, some in PBEsol, crystals that were too anharmonic for this method or had imaginary modes came out at 0.3 to 4 times the measured value."}, "notes": ["Wavevectors q are in the reciprocal axes of the conventional cell.", "The vibrations are calculated without spin–orbit coupling, which can shift them with such heavy atoms.", "The remaining notes are on the crystal's structure and ground state.", "In our tests on oxides of divalent Mn or Ni, the gap in r²SCAN with a U was mostly too narrow, by up to 1.8 eV.", "With spin–orbit coupling a gap in r²SCAN+U is usually too narrow, so it needn't be nearer the real one than the gap without.", "r²SCAN+U can choose the wrong magnetic order, or give one to a crystal that really has none."], "caution": "Some of these results are doubtful; see the notes after them.", "values": {"conductivity_W_per_m_K": null}, "structure": {"cell": {"a": 6.774, "c": 13.818}, "sites": [["Pb", "4a", 0.2492, 0.2492, 0], ["Mn", "4a", 0.6659, 0.6659, 0], ["S", "8b", 0.1744, 0.7543, 0.0073], ["O", "8b", 0.0099, 0.3599, 0.4953], ["O", "8b", 0.1107, 0.1597, 0.2644], ["O", "8b", 0.115, 0.7905, 0.5767], ["O", "8b", 0.1212, 0.8295, 0.4049]], "relaxed_in": "r²SCAN+U (U = 1.7 eV on Mn)", "starting_structure": "a measured one from the Crystallography Open Database"}, "ground_state": {"method": "r²SCAN+U", "program": "dft", "energy_above_hull_meV_per_atom": 0, "magnetic_order": "antiferromagnetic"}, "notes_on_the_results": {"notes": ["The conductivity isn't settled, since the calculation gives its phonons a mean width of 22.9% of their frequencies, counting none as over 100%, which is too wide for the method, whose limit is 8%. That width may be the method's error, since the crystal has stiff bonds, with phonons up to 1208 cm⁻¹, and where such bonds swing, as in a molecular ion, this method can overstate four-phonon scattering. Without four-phonon scattering, whose calculated rates are unsure once they are so high, the mean width would be 6.9%. The fitted force constants give no imaginary phonon.", "The solution itself came to 0.87 W/(m K), as a mean over directions. That and the figures below may be far off, and count as no values. In our tests, crystals that were too anharmonic mostly came out at 0.4 to 0.9 times their measured conductivities, but CuI at 4 times. The force constants were fitted to the forces in 18 randomly displaced supercells, with Born charges found by perturbation theory with PBEsol+U, on the crystal as relaxed in that, with a U of 3.9 eV on Mn.", "By direction, the solution came to 0.87 W/(m K) in the plane of a and b, and 0.86 along c.", "The forces are those of the antiferromagnetic state that was calculated, at 0 K. Its spins then have less symmetry than the crystal, so the fit averages the force constants over their domains, and misses the harmonic forces by 0.3%. Heat that the spins carry is left out, and so is their scattering of phonons. That scattering would lower the lattice's part, above all where the spins are disordered. In our test at 300 K, MnF₂, MnO and MnTe, and NiO and Fe₂O₃ with a U, came out at 0.7 to 1.4 times their measured conductivities, but Cr₂O₃ at 3.4 times.", "The heat capacity is 2.71 MJ/(m³ K). In displacements as large as classical thermal motion's, the cubic forces are 18% of the harmonic ones. The strongest bonds set that figure, which says little of a loosely held atom. Over all the modes, most of which carry little heat, the phonons' widths are on average 22.9% of their frequencies, and would be 6.9% without four-phonon scattering. Four-phonon collisions make 47% of the scattering of those that carry the heat.", "Half of the heat is carried by phonons below 38 cm⁻¹, and nine tenths below 483, in a spectrum that reaches 1208 and whose widest gap runs from 660 to 990. Half is carried by free paths of over 1.5 nm, in modes that hold 0.66% of the heat capacity. Half is carried by phonons that are faster than 1.7 km/s, and half by those that live longer than 1.1 ps. These medians follow whichever modes still carry the heat, so more scattering can raise them.", "By frequency, in steps of 100 cm⁻¹ from zero, the shares of the heat are 69, 11, 6, 0, 7, 2 and 4%, with 2% above 700. By branch, counted from the lowest at each wavevector, the first 6 carry 29, 18, 7, 2, 2 and 1%, and the other 138 together 41%.", "These are the 8 modes with the largest shares of the heat on this mesh of 75 wavevectors, each with its number of equivalent wavevectors, its frequency, speed and lifetime, and their joint share: branch 2 at q = (1/5, 0, 0), ×4, 22 cm⁻¹, 2.0 km/s, 5.6 ps, 9.9%; branch 1 at q = (1/5, 0, 0), ×4, 19 cm⁻¹, 1.8 km/s, 6.5 ps, 9.1%; branch 1 at q = (1/5, 0, 1/3), ×8, 26 cm⁻¹, 1.7 km/s, 3.2 ps, 6.4%; branch 1 at q = (0, 0, 1/3), ×2, 15 cm⁻¹, 1.9 km/s, 9.8 ps, 6.0%; branch 2 at q = (0, 0, 1/3), ×2, 16 cm⁻¹, 1.7 km/s, 8.2 ps, 4.4%; branch 1 at q = (1/5, 1/5, 0), ×4, 26 cm⁻¹, 1.7 km/s, 3.5 ps, 3.5%; branch 3 at q = (1/5, 0, 1/3), ×8, 37 cm⁻¹, 1.9 km/s, 1.3 ps, 3.2%; branch 9 at q = (1/5, 0, 1/3), ×8, 56 cm⁻¹, 2.5 km/s, 0.52 ps, 2.3%. The modes nearest Γ also stand for the longer waves that the mesh misses, so their shares, and those of the lowest frequencies, depend on the mesh. The four-phonon rates are sampled at random, so the lifetime and share of a mode that is scattered mostly that way can be far off.", "It would be 22% higher without four-phonon scattering, the same with one isotope of each element, and the same by relaxation times, which treat every collision as resisting the flow. Tunnelling between modes gives 82% of it, or 0.71 W/(m K), which is left out of the shares of the heat above. Our own correction for the longest sound waves, which phono3py's mesh samples poorly, gives 4% of the conductivity. In grains of 100 nm, whose walls scatter every phonon, it is 0.86 W/(m K), or 99% as much. That includes 0.71 W/(m K) of tunnelling, which was calculated again with the walls' scattering added to the modes' widths. Of the heat in those grains, tunnelling aside, half is carried below 40 cm⁻¹ and nine tenths below 485, and the lowest three branches carry 51%. Tunnelling isn't calculated again for the mean values without four-phonon scattering and with one isotope of each element, but is held at 0.71 W/(m K).", "By the fitted force constants, the lowest optical mode at Γ is 25 cm⁻¹, moving the atoms mostly perpendicular to c, with 84% of its kinetic energy on Pb and 11% on O; and the lowest mode of the waves that double the cell, at Z, is 22 cm⁻¹, moving the atoms mostly perpendicular to c, with 64% of its kinetic energy on Pb and 20% on O. Under 40 cm⁻¹ the fit can be off by tens of cm⁻¹, and can hide a weak instability. A mode can be low because its atoms are heavy, so these shares needn't show which atom is held most loosely.", "At 600 K its phonons are strongly damped. Heat then also shifts their frequencies, which is left out, and can change the value by a third or more. The widths and the four-phonon share may be too high, and the conductivity too low, since the crystal has stiff bonds, with phonons up to 1208 cm⁻¹, and where such bonds swing, as in a molecular ion, this method can overstate four-phonon scattering.", "A separate calculation of its harmonic spectrum, by frozen waves, found no imaginary mode at its own wavevectors.", "The remaining notes are on the crystal's structure and ground state.", "The ground state's band edges weren't searched for again with spin–orbit coupling, so its gap with that may be too wide."]}, "run_times": {"this_property": ["Drawing of randomly displaced supercells: 9 s on 4 vCPUs (AMD EPYC).", "r²SCAN+U single point, 22 runs (spin-polarised): from 58 s (288 atoms, 1 k-point) to 9.8 min (480 atoms, 2 k-points) on 16 vCPUs (Intel Xeon), summing to 86 min.", "PBEsol+U single point, 2 runs (96 atoms, spin-polarised): 23 s (8 k-points) and 93 s (36 k-points) on 16 vCPUs (Intel Xeon).", "PBEsol+U relaxation (96 atoms, 8 k-points, spin-polarised, 5 steps): 51 s on 16 vCPUs (Intel Xeon).", "PBEsol+U single point with band energies, 3 runs (96 atoms, 36 k-points, spin-polarised): from 3.3 min (bands at 12 k-points) to 12 min (bands at 75 k-points) on 16 vCPUs (Intel Xeon), summing to 24 min.", "PBEsol+U DFPT permittivity and Born charges with their ground state (96 atoms, 8 k-points, further k-points of its own for the field's response, spin-polarised): 3.6 min on 16 vCPUs (Intel Xeon).", "phono3py and FourPhonon, phonon Boltzmann transport with three-phonon scattering and randomly sampled four-phonon processes, after a fit of force constants to given forces (48 atoms, 75 three-phonon q-points): 7.7 min on 16 vCPUs (AMD EPYC).", "Together these used 33 vCPU-hours."]}}